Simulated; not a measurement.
{"formula": "ErFe4Ge2", "space_group": "P4_2/mnm", "property": "magnetic moments under pressure", "method": {"name": "r²SCAN, from cells of slightly less and more volume with the shape and atoms relaxed, at 0 K", "program": "our DFT code", "known_error": "In our tests of r²SCAN on three strongly magnetic metals, the net moment's fall with pressure was within 12% of the measured one in two of them, but three times too small in YFe₂, and in 29 crystals whose d ln m/d ln V was 1 or more, another meta-GGA found no magnetic order in half, and typically differed by a factor of two in the rest; none of those tests used our PAW files with 4f in the core."}, "notes": ["The remaining notes are on the crystal's structure and ground state.", "Er is calculated as trivalent, with its 4f electrons held in the core, so their moment and levels are left out. Its PAW file is pslibrary's, regenerated with an added f projector that was set by agreement with VASP.", "r²SCAN puts the magnetic metals Cr, Fe and Co too low in energy beside many of their compounds, so one that has been made can seem unstable, most of all where that element is among its competing phases.", "r²SCAN can give a metal moments that are too large, or that the real one lacks, and can choose the wrong order."], "caution": "The crystal's structure or ground state is in some doubt; see the notes after the results.", "values": {"log_moment_slope_with_log_volume": 0.71, "hydrostatic_bulk_modulus_GPa": 124}, "structure": {"cell": {"a": 7.687, "c": 3.549}, "sites": [["Er", "2a", 0, 0, 0], ["Fe", "8i", 0.1524, 0.578, 0], ["Ge", "4f", 0.2839, 0.2839, 0]], "relaxed_in": "r²SCAN", "starting_structure": "a calculated one from the Materials Project"}, "ground_state": {"method": "r²SCAN", "program": "our DFT code", "energy_above_hull_meV_per_atom": 63, "magnetic_order_without_4f_moments": "ferromagnetic"}, "notes_on_the_results": {"notes": ["With 2% less and more volume (steps of 0.02 in ln V), and the shape and atoms relaxed, in the same magnetic order, the pressure changes by +2.57 and −2.38 GPa, which is a bulk modulus of 124 GPa. Each 1% of volume changes a by 0.52% and c by −0.05%.", "The integral of the spin density's size, which is 1.70 μB per atom, changes by −1.39% when squeezed and by +1.43% when stretched, so d ln m/d ln V is 0.71. The net moment changes by −0.149 and +0.154 μB per formula unit.", "The remaining notes are on the crystal's structure and ground state.", "Another structure of this formula, one from the Materials Project in space group Pnnm, lies 29 meV per atom below the crystal."]}, "run_times": {"this_property": ["Our DFT code, r²SCAN relaxation in a fixed cell, 7 runs (14 atoms, 448 k-points, spin-polarised): from 19 s (3 steps) to 71 s (4 steps) on 16 vCPUs, summing to 4.3 min."]}}